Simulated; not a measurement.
{"formula": "BaSnS2", "space_group": "P2_1/c", "property": "lattice thermal conductivity", "of": {"temperature_K": 300}, "method": {"name": "the phonons' Boltzmann equation with three-phonon, four-phonon and isotope scattering, and wave-like tunnelling between branches, on forces from r²SCAN+rVV10", "program": "The DFT code, phono3py 4.13 and FourPhonon 1.3, with our own scripts for the force constants", "known_error": "In our test of r²SCAN near 300 K on 44 crystals that are bonded in three dimensions, it lay typically 13% above single crystals' measured values and 50% above polycrystals', and one in ten was off by a factor of 2."}, "notes": ["The conductivity is a mean over directions, for the perfect lattice as it is at 0 K, whether or not that survives to this temperature.", "The force constants were fitted to the forces in 86 randomly displaced supercells, with Born charges found by perturbation theory with r²SCAN.", "The strongest bonds set the cubic forces' share, which says little of a loosely held atom.", "The carriers' medians are weighted by the heat that each mode carries, and that of the free path needn't be the product of the other two. These medians follow whichever modes still carry the heat, so more scattering can raise them.", "The carriers' speed along a direction is only its part that way, and the figures that name no direction are of the mean.", "Branches are counted from the lowest at each wavevector.", "The phonons' mesh has 495 wavevectors, and a listed mode's share of the heat is that of all its equivalent wavevectors together. The modes nearest Γ also stand for the longer waves that the mesh misses, so their shares, and those of the lowest frequencies, depend on the mesh.", "Tunnelling between branches is in the conductivity, and is left out of the shares of the heat and of the medians.", "The grains' walls are taken to scatter every phonon. The values by axis within one grain have the bulk crystal's tunnelling.", "An element's sites are numbered in the order in which the structure lists them.", "Wavevectors q are in the reciprocal axes of the conventional cell.", "The values leave out spin–orbit coupling.", "The remaining notes are on the crystal's structure and ground state.", "The gap in r²SCAN+rVV10 is typically 20 to 30% too narrow, by our tests."], "structure": {"cell": {"a": 6.102, "b": 12.155, "c": 6.262, "beta": 97.26}, "sites": [["Ba", "4e", 0.063, 0.1188, 0.2594], ["Sn", "4e", 0.4527, 0.6317, 0.6979], ["S", "4e", 0.1311, 0.125, 0.7669], ["S", "4e", 0.4221, 0.6605, 0.1061]], "relaxed_in": "r²SCAN+rVV10", "starting_structure": "a measured one from the Crystallography Open Database"}, "values": {"conductivity_W_per_m_K": 1.3, "conductivity_by_axis_W_per_m_K": {"a": 1.7, "b": 0.81, "c": 1.5}, "principal_conductivities_W_per_m_K": [0.81, 1.3, 1.9], "isotopically_pure_conductivity_W_per_m_K": 1.3, "conductivity_in_100_nm_grains_W_per_m_K": 1.1, "conductivity_by_axis_within_one_100_nm_grain_W_per_m_K": {"a": 1.3, "b": 0.65, "c": 1.2}, "frequency_below_which_heat_is_carried_in_100_nm_grains_cm-1": {"50%": 44, "90%": 116}, "percent_of_heat_by_the_lowest_three_branches_in_100_nm_grains": 39, "lattice_thermal_diffusivity_mm2_per_s": 0.97, "isochoric_heat_capacity_MJ_per_m3_K": 1.36, "heat_carriers": {"median_free_path_nm": 14, "median_speed_km_per_s": 1.5, "median_lifetime_ps": 8.4, "percent_of_heat_capacity_that_carries_half_the_heat": 1.8}, "heat_carriers_along_the_best_direction": {"median_speed_km_per_s": 1.3, "median_lifetime_ps": 8.8, "percent_of_heat_capacity_that_carries_half_the_heat": 1.0}, "heat_carriers_along_the_worst_direction": {"median_speed_km_per_s": 0.95, "median_lifetime_ps": 9.4, "percent_of_heat_capacity_that_carries_half_the_heat": 0.56}, "frequency_below_which_heat_is_carried_cm-1": {"50%": 38, "90%": 105}, "percent_of_heat_by_frequency_cm-1": {"0 to 25": 31, "25 to 50": 35, "50 to 75": 14, "75 to 100": 9, "100 to 125": 4, "125 to 150": 0, "150 to 175": 0, "175 to 200": 0, "200 to 225": 2, "over 225": 5}, "percent_of_heat_by_branch": {"1": 22, "2": 17, "3": 9, "4": 4, "5": 6, "6": 7, "7 to 48": 35}, "modes_that_carry_the_most_heat": [{"branch": 3, "at": "q = (1/11, 0, 0)", "equivalent_wavevectors": 2, "frequency_cm-1": 20, "speed_km_per_s": 4.0, "lifetime_ps": 34, "percent_of_heat": 2.6}, {"branch": 2, "at": "q = (0, 1/5, 0)", "equivalent_wavevectors": 2, "frequency_cm-1": 10, "speed_km_per_s": 1.9, "lifetime_ps": 95, "percent_of_heat": 1.9}, {"branch": 4, "at": "q = (1/11, 0, −1/9)", "equivalent_wavevectors": 2, "frequency_cm-1": 30, "speed_km_per_s": 4.0, "lifetime_ps": 22, "percent_of_heat": 1.8}, {"branch": 1, "at": "q = (0, 0, 1/9)", "equivalent_wavevectors": 2, "frequency_cm-1": 9, "speed_km_per_s": 1.6, "lifetime_ps": 120, "percent_of_heat": 1.8}, {"branch": 1, "at": "q = (1/11, 1/5, 0)", "equivalent_wavevectors": 4, "frequency_cm-1": 12, "speed_km_per_s": 1.6, "lifetime_ps": 72, "percent_of_heat": 1.8}, {"branch": 1, "at": "q = (1/11, 0, 0)", "equivalent_wavevectors": 2, "frequency_cm-1": 8, "speed_km_per_s": 1.8, "lifetime_ps": 97, "percent_of_heat": 1.6}, {"branch": 2, "at": "q = (0, 0, 1/9)", "equivalent_wavevectors": 2, "frequency_cm-1": 10, "speed_km_per_s": 1.8, "lifetime_ps": 73, "percent_of_heat": 1.5}, {"branch": 3, "at": "q = (0, 0, 1/9)", "equivalent_wavevectors": 2, "frequency_cm-1": 25, "speed_km_per_s": 4.0, "lifetime_ps": 12, "percent_of_heat": 1.2}], "heat_capacity_weighted_anharmonic_linewidth_percent_of_frequency": 2.3, "cubic_forces_at_classical_thermal_displacements_percent_of_harmonic": 22, "four_phonon_percent_of_heat_carrying_phonons_scattering": 7, "tunnelling_percent_of_conductivity": 8}, "ground_state": {"method": "r²SCAN+rVV10", "program": "dft", "energy_above_hull_meV_per_atom": 0, "magnetic_order": "none"}, "notes_on_the_results": {"notes": ["The direction of the lowest principal value lies along b.", "The conductivity would be 8% higher without four-phonon scattering, and 2% lower in the relaxation-time approximation.", "Our own correction for the longest sound waves, which phono3py's mesh samples poorly, gives 10% of the conductivity.", "Tunnelling isn't calculated again for the mean values without four-phonon scattering, with one isotope of each element and in grains, but is held at 0.11 W/(m K).", "By the fitted force constants, the lowest optical mode at Γ is 24 cm⁻¹, with 59% of its kinetic energy on Ba, 24% on Sn and 18% on S (13% on S2); and the lowest mode of the waves that double the cell, at q = (0, 1/2, 0), is 18 cm⁻¹, with 43% of its kinetic energy on Ba, 38% on Sn and 19% on S (11% on S2). Under 40 cm⁻¹ the fit can be off by tens of cm⁻¹, and can hide a weak instability.", "A separate calculation of its harmonic spectrum, by frozen waves, found no imaginary mode at its own wavevectors."]}, "run_times": {"this_property": ["Drawing of randomly displaced supercells: 1 s on 4 vCPUs (Intel Xeon).", "r²SCAN+rVV10 single point, 90 runs: from 12 s (48 atoms, 6 k-points) to 65 s (80 atoms, 8 k-points) on 16 vCPUs (AMD EPYC), summing to 32 min.", "r²SCAN DFPT permittivity and Born charges with their ground state (16 atoms, 40 k-points, further k-points of its own for the field's response): 41 s on 16 vCPUs (AMD EPYC).", "phono3py and FourPhonon, phonon Boltzmann transport with three-phonon scattering and randomly sampled four-phonon processes, after a fit of force constants to given forces (16 atoms, 495 three-phonon q-points): 8.1 min on 16 vCPUs (Intel Xeon).", "Together these used 11 vCPU-hours."]}}